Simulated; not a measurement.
{"formula": "LaOS", "space_group": "Cmce", "property": "pair of antisites", "of": {"defect": "O and S on each other's sites", "charge": 0}, "method": {"name": "r²SCAN supercell, relaxed in a fixed cell", "program": "dft", "known_error": "It wasn't checked against measurement; in our tests larger cells changed it by up to 0.52 eV, and may change it by more where the two atoms aren't neighbours or leave their sites."}, "notes": ["Two nearby atoms of unlike elements, from among O and S, were exchanged in a supercell of 72 atoms that repeats every 11.9 Å, and all atoms were relaxed in the fixed cell.", "Only the neutral defect was calculated, though in a crystal with a gap a charged one may cost less.", "The remaining notes are on the crystal's structure and ground state.", "The gap in r²SCAN is typically 20 to 30% too narrow, by our tests."], "caution": "Some of these results are doubtful; see the notes after them.", "values": {"energy_to_exchange_two_nearby_atoms_eV": 3.21}, "structure": {"cell": {"a": 13.27, "b": 5.95, "c": 5.945}, "sites": [["La", "8d", 0.1612, 0, 0], ["O", "8e", 0.25, 0.2442, 0.25], ["S", "8f", 0, 0.1247, 0.625]], "relaxed_in": "r²SCAN", "starting_structure": "a calculated one from the Materials Project"}, "ground_state": {"method": "r²SCAN", "program": "dft", "energy_above_hull_meV_per_atom": 0, "magnetic_order": "none"}, "notes_on_the_results": {"notes": ["The pair is O–S (3.49 Å), whose exchange takes 3.21 eV.", "The mean distance to the atoms that were nearest to each site goes from 2.41 to 2.67 Å with S on O's site (4 La) and from 2.10 to 1.68 Å with O on S's site (1 S). The distances that shorten by 0.4 Å or more, to under 3.6 Å, are 2 La–O from 3.18 to 2.62 Å, 1 O–S from 2.10 to 1.68 Å, 1 O–O from 3.49 to 2.89 Å and 2 O–O from 4.05 to 3.43 Å. One O atom moves by 0.8 Å.", "The crystal's gap in r²SCAN is 1.83 eV, and the swap leaves no level deep in it, and no free electrons or holes.", "A learned potential (PET-OMat) gave DFT its first guess, and found no other low minimum by pushing the atoms around this pair, leaving aside any in which it goes back. The relaxation kept any symmetry that the pair has, which may be all that stops its atoms from going back.", "The remaining notes are on the crystal's structure and ground state.", "The crystal's relaxation began in space group Pbcm with 24 atoms in the primitive cell, and ended within 0.03 Å of the higher symmetry of space group Cmce."]}, "run_times": {"this_property": ["The learned potential PET-OMat, relaxations of a supercell with an antisite pair (72 atoms, 1 defect position): 52 s on 16 vCPUs (AMD EPYC).", "r²SCAN relaxation in a fixed cell, 2 runs (72 atoms, 8 k-points): 30 s (8 steps) and 59 s (5 steps) on 16 vCPUs.", "r²SCAN single point, 3 runs (72 atoms): from 60 s (16 k-points) to 95 s (8 k-points, spin-polarised) on 16 vCPUs (Intel Xeon), summing to 3.7 min.", "r²SCAN single point, 2 runs (12 atoms): 13 s (48 k-points) and 19 s (96 k-points) on 4 vCPUs (Intel Xeon).", "Together these used 99 vCPU-minutes.", "Its runs, timed or not, include those on the perfect crystal."]}}